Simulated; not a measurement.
{"formula": "RbCdF3", "space_group": "R-3c", "property": "orbital make-up of the electronic states", "method": {"name": "r²SCAN, with Löwdin's projections of the states", "program": "our DFT code", "known_error": "In our tests on 61 crystals, our DFT code and VASP agreed within 0.05 eV on a centre and 1 point on a share nine times in ten, but another choice of orbitals often changes a share by 10 to 60% of itself, and typically moves a centre by 0.1 eV, or by 0.3 for an early metal's d and 0.7 for a metal's p."}, "notes": ["Our DFT code projects the states on free atoms' orbitals, made orthogonal by Löwdin's method, and our own script averages over energy, so counts and shares are approximate.", "A shell's centre is the mean energy of the middle 80% of its filled states, over all its element's atoms, and its marks are the means around their 10% and 90% points. Its count includes its share of the bonds, so a formally empty shell has one too.", "What a shell has below the lowest energy that is counted, as in the 2s bands of N, O and F, is left out, so its count can be short.", "In our tests against measurement (in arXiv:1505.05245 and arXiv:2007.11150), r²SCAN put the d states of Zn and Cd 1.6 to 3.2 eV too high.", "Energies are from the valence-band top, and states are counted down to −12 eV, or −17 for Rb 4p and Cd 4d. A shell may have gaps between its marks, so its centre is a mean and needn't be a level. Weight in a distant band can pull a mark far out, and the centre too.", "The shares of the highest filled and the lowest empty state are means over any states that are degenerate with them. Those within 0.3 eV can differ, since a flatter band nearby can outweigh that state.", "These states are calculated without spin–orbit coupling, which would split Rb 4p.", "The remaining notes are on the crystal's structure and ground state.", "The gap of a halide in r²SCAN is typically 25 to 35% too narrow, by our tests."], "caution": "Some of these results are doubtful; see the notes after them.", "values": {"filled_shells": {"Rb 4p": {"electrons_per_atom": 6.0, "centre_eV": -8.05, "lower_mark_eV": -8.2, "upper_mark_eV": -8.0}, "Cd 4d": {"electrons_per_atom": 9.9, "centre_eV": -5.19, "lower_mark_eV": -6.0, "upper_mark_eV": -2.6}, "F 2p": {"electrons_per_atom": 5.8, "centre_eV": -1.97, "lower_mark_eV": -4.3, "upper_mark_eV": -1.2}}, "shares_within_0.3_eV_of_the_valence_band_top_percent": {"F 2p": 73, "Cd 4d": 26, "the rest": 1}, "shares_within_0.3_eV_of_the_conduction_band_bottom_percent": {"F 2p": 2, "the rest": 98}, "shares_of_the_highest_filled_state_percent": {"F 2p": 73, "Cd 4d": 26}, "shares_of_the_lowest_empty_state_percent": {"the rest": 100}}, "structure": {"cell": {"a": 6.252, "c": 15.18}, "sites": [["Rb", "6a", 0, 0, 0.25], ["Cd", "6b", 0, 0, 0], ["F", "18e", 0.4673, 0, 0.25]], "relaxed_in": "r²SCAN", "starting_structure": "a calculated one from the Alexandria database"}, "ground_state": {"method": "r²SCAN", "program": "our DFT code", "energy_above_hull_meV_per_atom": 0, "magnetic_order": "none"}, "notes_on_the_results": {"notes": ["The highest energy at which Rb 4p holds most of the states is −7.88 eV, and the next band begins 1.50 eV above that.", "The rest of the states lies in shells that aren't named, such as most elements' outer s, or in no orbital, as between the atoms. At the conduction-band bottom it is so large that the named shells are a poor description. Most metals' empty p shells aren't projected on, so their neighbours' counts and shares take in part of that weight."]}, "run_times": {"this_property": ["Our DFT code, r²SCAN single point with density of states (10 atoms, 5×5×5 k-mesh, 11×11×11 k-mesh for the density of states): 11 s on 16 vCPUs (Intel Xeon)."]}}